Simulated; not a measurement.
{"formula": "CrF5", "space_group": "Pbcm", "property": "surface energy and band edges", "of": {"face": "(0 1 0)", "termination": "2 F, with F at 0.54 Å and Cr at 1.04 Å beneath it as cut"}, "method": {"name": "r²SCAN+U+rVV10 (U = 1 eV on Cr) on a slab, with HSE06 for the band edges that are marked so", "program": "dft", "known_error": "Magnets with a gap are untested, and on ten faces of other crystals ionisation energies were on average 0.8 eV too low in r²SCAN and 0.4 eV off in HSE06, and up to 1.7 and 1.1 too low. No slab in those tests had a U."}, "notes": ["The slab was started in the crystal's magnetic order, and no other was tried at the face.", "Layers, chains or molecules can stay where the learned potential left them, with forces under the limit, so the outer atoms' moves are unsure.", "The moments are sizes, for each element's outermost atoms, however deep those lie. Each is within a sphere whose radius is about 0.4 of its atom's shortest bond, so a change in that bond at the face changes the value by that alone.", "The cut isn't flat, but goes round some atoms.", "The cut breaks no bond between nearest neighbours.", "In the slab's middle, the orbitals that have a U started from the crystal's own filling. Near its faces they went on from a thinner slab's, which had started from that too. The free atoms were slightly shaken. The outer ions' other fillings weren't searched, and one may lie lower.", "The slab is bare and stoichiometric. A learned potential (PET-OMat) chose its cut and starting positions, from which r²SCAN+U+rVV10 relaxed it, with its middle held. A reconstruction may have been missed.", "The remaining notes are on the crystal's structure and ground state.", "In our tests on five chlorides and bromides, the gap in r²SCAN with a U was up to 1.5 eV too narrow. We have tested no fluoride, whose gap may be several eV too narrow.", "r²SCAN+U+rVV10 can choose the wrong magnetic order, or give one to a crystal that really has none."], "caution": "Some of these results are doubtful; see the notes after them.", "values": {"surface_energy_J_per_m2": 0.13, "ionisation_energy_eV": 9.33, "electron_affinity_eV": 8.25, "ionisation_energy_hse06_eV": 11.0, "electron_affinity_hse06_eV": 7.89, "gap_at_face_eV": 1.08, "tensile_surface_stress_averaged_over_directions_N_per_m": 0.1, "outer_atoms_move_out_from_slab_middle_A": {"F": 0.02}, "moment_within_spheres_of_topmost_atoms_μB": {"Cr": 0.83}, "their_moment_within_spheres_in_the_crystal_μB": {"Cr": 0.84}}, "structure": {"cell": {"a": 7.477, "b": 7.506, "c": 5.501}, "sites": [["Cr", "4d", 0.2409, 0.0885, 0.25], ["F", "4c", 0.1511, 0.25, 0], ["F", "4d", 0.0245, 0.0216, 0.25], ["F", "4d", 0.4194, 0.2278, 0.25], ["F", "8e", 0.3141, 0.5507, 0.5254]], "relaxed_in": "r²SCAN+U+rVV10 (U = 1 eV on Cr)", "starting_structure": "a calculated one from the Materials Project", "slab": {"atoms": 72, "thickness_A": 22.5, "surface_cell": {"a": 5.5, "b": 7.48, "gamma": 90.0}}}, "ground_state": {"method": "r²SCAN+U+rVV10", "program": "dft", "energy_above_hull_meV_per_atom": 0, "magnetic_order": "antiferromagnetic"}, "notes_on_the_results": {"notes": ["In HSE06 the crystal and the slab may have their open shells in different states, so its band edges are less sure.", "Another cut of this face gives 0.24 J/m²."]}, "run_times": {"this_property": ["The learned potential PET-OMat, first guess at the structure, which DFT may not use (24 atoms): 10 s on 4 vCPUs (AMD EPYC).", "The learned potential PET-OMat, screening and relaxations of candidate slabs, 4 runs (at most 96 atoms): from 1.8 min (1 face) to 13 min (12 faces) on 16 vCPUs, summing to 21 min.", "r²SCAN+U+rVV10 relaxation in a fixed cell, 15 runs (spin-polarised): from 45 s (24 atoms, 48 k-points, 6 steps) to 4.9 min (72 atoms, 12 k-points, cell with vacuum, 8 steps) on 16 vCPUs (AMD EPYC), summing to 36 min.", "r²SCAN+U+rVV10 single point, 21 runs (spin-polarised): from 12 s (24 atoms, 40 k-points) to 2.4 min (72 atoms, 24 k-points, cell with vacuum) on 16 vCPUs (AMD EPYC), summing to 20 min.", "r²SCAN+U+rVV10 single point with band energies, 6 runs (spin-polarised): from 16 s (24 atoms, 36 k-points, bands at 1 k-point) to 5.5 min (72 atoms, 24 k-points, bands at 29 k-points, cell with vacuum) on 16 vCPUs (AMD EPYC), summing to 17 min.", "HSE06 single point with band energies (24 atoms, 36 k-points, bands at 2 k-points, spin-polarised): 2.0 min on 16 vCPUs (AMD EPYC).", "HSE06 single point, 5 runs (48 atoms, spin-polarised, cell with vacuum): from 50 min (6 k-points) to 3.3 h (9 k-points) on 16 vCPUs (AMD EPYC), summing to 7.0 h.", "Together these used 138 vCPU-hours.", "These runs were for 6 cuts of its faces together."]}}